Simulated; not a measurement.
{"formula": "VMnAl2", "space_group": "F-43m", "property": "relaxed structure and formation energy", "method": {"name": "r²SCAN", "program": "dft", "known_error": "On magnetic metals in our tests, it missed measured formation enthalpies by 0.08 eV per atom and volumes by 2% on average. Its competing phases and elements may have used any of our builds. Put on one zero, their energies agreed within 0.13 meV per atom in nine of ten, but about one magnetic run in fifty ended in another state."}, "notes": ["A learned potential took the relaxation's first steps, and DFT finished it. No distortion of lower symmetry was looked for, except any that an order of spins or orbitals brings, so the crystal may be unstable against one.", "The hull is built from a list of measured and predicted phases of these elements, in the same method. Most of those were relaxed by a learned potential and then loosely by DFT, which in a few left the potential's cell as it was.", "In our tests the cohesive energies of 22 transition metals missed by 0.4 eV per atom on average, and a compound carries its elements' errors in proportion.", "The states at the Fermi level are averaged over about 0.1 eV.", "A label such as Al1 counts that element's sites, in the structure's order.", "The formation energy is relative to bcc V, antiferromagnetic δ-Mn (lower in r²SCAN than its usual form) and fcc Al.", "Our list of phases has no other structure of this formula, so none was compared.", "r²SCAN can give a metal moments that are too large, or that the real one lacks, and can choose the wrong order."], "values": {"formation_energy_eV_per_atom": -0.288, "energy_above_hull_meV_per_atom": 59, "cohesive_energy_eV_per_atom": 4.06, "band_gap_eV": 0.0, "states_at_fermi_level_per_eV_per_atom": 0.48, "unenhanced_sommerfeld_coefficient_mJ_per_K2_per_mol_of_atoms": 1.13, "density_g_per_cm3": 4.78, "volume_Å3_per_atom": 13.89, "magnetic_order": "ferrimagnetic", "kind_of_order_is_decided_in_this_method": true, "net_moment_μB_per_formula_unit": 0.26, "dimensions_of_bonding": 3, "is_polar": false, "nearest_neighbours_Å": {"Mn–Al": 2.62, "V–Al": 2.62, "V–Mn": 2.62}, "neighbours": {"V": "4 Mn at 2.62 Å and 10 Al (4 at 2.62 and 6 at 3.03 Å)", "Mn": "4 V at 2.62 Å and 10 Al (4 at 2.62 and 6 at 3.03 Å)", "Al1": "4 Mn at 2.62 Å, 4 Al at 2.62 Å and 6 V at 3.03 Å", "Al2": "4 V at 2.62 Å, 4 Al at 2.62 Å and 6 Mn at 3.03 Å"}, "lowest_mixture_of_other_formulas": [{"formula": "VAl3", "space_group": "I4/mmm", "share_of_atoms": 0.5, "formation_energy_eV_per_atom": -0.336, "structure_is_from": "the Materials Project"}, {"formula": "Mn2VAl", "space_group": "Fm-3m", "share_of_atoms": 0.5, "formation_energy_eV_per_atom": -0.359, "structure_is_from": "the Materials Project"}], "energy_above_that_mixture_meV_per_atom": 59}, "structure": {"cell": {"a": 6.058}, "sites": [["V", "4a", 0, 0, 0], ["Mn", "4c", 0.25, 0.25, 0.25], ["Al", "4b", 0.5, 0.5, 0.5], ["Al", "4d", 0.75, 0.75, 0.75]], "relaxed_in": "r²SCAN", "before_relaxation": {"source": "a calculated one from the Open Quantum Materials Database", "space_group": "F-43m", "cell": {"a": 5.904}, "sites": [["V", "4a", 0, 0, 0], ["Mn", "4c", 0.25, 0.25, 0.25], ["Al", "4b", 0.5, 0.5, 0.5], ["Al", "4d", 0.75, 0.75, 0.75]]}}, "run_times": {"relaxation_and_ground_state": ["The learned potential PET-OMat, first guess at the structure, which DFT may not use (4 atoms): 9 s on 4 vCPUs (AMD EPYC).", "r²SCAN single point (4 atoms, 6×6×6 k-mesh, spin-polarised): 8 s on 4 vCPUs (AMD EPYC).", "r²SCAN relaxation (4 atoms, 9×9×9 k-mesh, spin-polarised, 5 steps): 11 s on 4 vCPUs (AMD EPYC).", "r²SCAN relaxation (4 atoms, 16×16×16 k-mesh, spin-polarised, 4 steps): 10 s on 16 vCPUs (AMD EPYC).", "r²SCAN single point, 8 runs (light settings): from 4 s (4 atoms, 9×9×9 k-mesh) to 20 s (16 atoms, 256 k-points, spin-polarised) on 4 vCPUs (AMD EPYC), summing to 82 s.", "r²SCAN single point (16 atoms, 256 k-points, spin-polarised, light settings): 14 s on 16 vCPUs (AMD EPYC).", "r²SCAN single point with band energies, 3 runs (4 atoms, 16×16×16 k-mesh, spin-polarised): from 13 s (bands at 7 k-points) to 18 s (bands at 132 k-points) on 4 vCPUs (AMD EPYC), summing to 45 s.", "Together these used 17 vCPU-minutes."]}}